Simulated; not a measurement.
{"formula": "LaCuOSe", "space_group": "P4/nmm", "property": "the gap in a hybrid made for molecules, with unscreened exchange at long range", "method": {"name": "a long-range corrected hybrid, starting from the crystal as relaxed in r²SCAN", "program": "dft", "settings": {"hybrid": "CAM-B3LYP"}, "run_in": "CAM-B3LYP", "as_run": ["The DFT code calculated the crystal as relaxed in r²SCAN, with no atom moved, in CAM-B3LYP, which has 19% exact exchange at short range and 65% at long range, with parameters fitted to molecules."], "in_general": "CAM-B3LYP (Yanai et al., 2004) and LC-ωPBE (Vydrov and Scuseria, 2006) lack a crystal's screening. Spin–orbit coupling and zero-point motion are left out. Allowing for those, in our tests CAM-B3LYP's gaps were 1 to 3 eV too wide in semiconductors and main-group oxides, and LC-ωPBE's 4 to 5, reaching 5 and 7 with partly filled d shells. CAM-B3LYP was within about 1 eV in alkali halides and alkaline-earth fluorides. The DFT code gives the levels and the moments. Our own scripts find the band edges, taking levels between the k-mesh's points from a like hybrid of shorter range."}, "notes": ["The DFT code calculated the crystal as relaxed in r²SCAN, with no atom moved, in CAM-B3LYP, which has 19% exact exchange at short range and 65% at long range, with parameters fitted to molecules."], "values": {"band_gap_by_CAM-B3LYP_in_eV": 5.53}, "structure": {"origin_choice": 2, "cell": {"a": 4.057, "c": 8.815}, "sites": [["La", "2c", 0.25, 0.25, 0.3596], ["Cu", "2a", 0.75, 0.25, 0], ["O", "2b", 0.75, 0.25, 0.5], ["Se", "2c", 0.25, 0.25, 0.8331]], "relaxed_in": "r²SCAN", "starting_structure": "a measured one from the Crystallography Open Database"}, "notes_on_the_results": {"notes": ["Band gap (CAM-B3LYP): 5.53 eV, direct, at Γ. r²SCAN's own gap is 1.84 eV, and direct."]}, "run_times": {"this_calculation": ["CAM-B3LYP single point (8 atoms, 64 k-points): 73 s on 16 vCPUs (Intel Xeon).", "The DFT code, double-range-separated hybrid single point with band energies (8 atoms, 64 k-points, bands at 2 k-points): 59 s on 16 vCPUs (AMD EPYC).", "Together these used 35 vCPU-minutes."]}}